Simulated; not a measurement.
{"formula": "ScPd6Zn", "space_group": "P4/mmm", "property": "Bader charges", "method": {"name": "r²SCAN, with Bader's analysis of the density", "program": "our DFT code", "known_error": "In our tests on over 100 crystals, our DFT code's and VASP's mean charges of an element differed by 0.01 e in the median, and by about 0.3 e at most, in perchlorates, where our DFT code's match a calculation with all the electrons."}, "notes": ["A Bader charge is not an oxidation state: in a salt it's usually smaller, and in an alloy it also counts how the atoms share the space.", "Our own script averages the atoms' charges, and gives any maximum of the density on a bond between two like atoms of a non-metal or metalloid to those atoms.", "Electrons between the atoms, as in an electride, count as an atom's unless the density has a maximum there."], "structure": {"cell": {"a": 5.547, "c": 3.933}, "sites": [["Sc", "1a", 0, 0, 0], ["Pd", "2f", 0, 0.5, 0], ["Pd", "4k", 0.2545, 0.2545, 0.5], ["Zn", "1c", 0.5, 0.5, 0]], "relaxed_in": "r²SCAN", "starting_structure": "a calculated one from the Alexandria database"}, "values": {"mean_charges_e": {"Sc": 1.66, "Pd": -0.37, "Zn": 0.56}, "mean_basin_volumes_Å3": {"Sc": 9.7, "Pd": 16.6, "Zn": 11.5}}, "ground_state": {"method": "r²SCAN", "program": "our DFT code", "energy_above_hull_meV_per_atom": 26, "magnetic_order": "none"}, "run_times": {"this_property": ["Our DFT code, r²SCAN single point with Bader charges (8 atoms, 784 k-points): 26 s on 4 vCPUs (AMD EPYC)."]}}